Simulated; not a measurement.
{"formula": "Ca2TaWO6", "space_group": "P2_1/c", "property": "Bader charges", "method": {"name": "r²SCAN+U (U = 3 eV on W), with Bader's analysis of the density", "program": "our DFT code", "known_error": "In our tests on over 100 crystals, our DFT code's and VASP's mean charges of an element differed by 0.01 e in the median, and by about 0.3 e at most, in perchlorates, where our DFT code's match a calculation with all the electrons."}, "notes": ["A Bader charge is not an oxidation state: in a salt it's usually smaller, and in an alloy it also counts how the atoms share the space.", "Our own script averages the atoms' charges, and gives any maximum of the density on a bond between two like atoms of a non-metal or metalloid to those atoms.", "The values leave out spin–orbit coupling.", "The remaining notes are on the crystal's structure and ground state.", "A non-collinear magnetic order, of which none was calculated, may be lower.", "The gap in r²SCAN+U may be too narrow, but a U on Mo or W can also open a gap in a crystal that is really a metal.", "The magnetic orders were compared without spin–orbit coupling, which is strong on W, and can change which is lowest.", "r²SCAN+U can choose the wrong magnetic order, or give one to a crystal that really has none."], "caution": "The crystal's structure or ground state is in some doubt; see the notes after the results.", "values": {"mean_charges_e": {"Ca": 1.6, "Ta": 2.97, "W": 2.06, "O": -1.37}, "mean_basin_volumes_Å3": {"Ca": 11.5, "Ta": 8.9, "W": 12.9, "O": 13.0}}, "structure": {"cell": {"a": 5.483, "b": 5.69, "c": 9.558, "beta": 124.64}, "sites": [["Ca", "4e", 0.266, 0.0522, 0.7528], ["Ta", "2a", 0, 0, 0], ["W", "2d", 0.5, 0, 0.5], ["O", "4e", 0.1418, 0.0389, 0.2418], ["O", "4e", 0.2481, 0.7132, 0.0568], ["O", "4e", 0.3393, 0.1934, 0.0464]], "relaxed_in": "r²SCAN+U (U = 3 eV on W)", "starting_structure": "a calculated one from the Alexandria database"}, "ground_state": {"method": "r²SCAN+U", "program": "our DFT code", "energy_above_hull_meV_per_atom": 65, "magnetic_order": "antiferromagnetic"}, "notes_on_the_results": {"notes": ["The remaining notes are on the crystal's structure and ground state.", "The lowest calculated mixture of competing phases rests on the fitted energy of W, with which that metal's compounds are usually off by 0.1 eV for each of its atoms, and seldom by over 0.3. Alloys and other metal-rich compounds of W are left out in r²SCAN+U, and one of them might lower the mixture.", "In rougher runs, whose k-points may differ, another magnetic order lies only 1.1 meV per W above the one that is given, and has a gap in r²SCAN+U that is about 0.3 eV narrower.", "The ground state's band edges weren't searched for again with spin–orbit coupling, so its gap with that may be too wide."]}, "run_times": {"this_property": ["Our DFT code, r²SCAN+U single point with Bader charges (40 atoms, 80 k-points, spin-polarised): 1.8 min on 16 vCPUs (AMD EPYC)."]}}